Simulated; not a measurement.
{"formula": "BaSrPdO3", "space_group": "Imm2", "property": "second-order optical susceptibility", "method": {"name": "r²SCAN perturbation theory to third order, for the electrons at low frequency with the ions held", "program": "The DFT code, with our own scripts for the figures over directions", "known_error": "In our tests on CdTe, ZnGeP₂, GaAs and ZnO, whose gaps in r²SCAN are under 1.5 eV, the largest entries were 1.2, 1.2, 1.35 and 3.2 times those measured with infrared light (ZnO's by Zu et al., arXiv:2304.14532), and a smaller entry was far rougher."}, "notes": ["The response has local fields but no excitons, and keeps r²SCAN's own gap, which is about 0.6 eV on its k-mesh, though a mesh can miss the band edges.", "d is half of χ⁽²⁾, in Voigt's notation with x, y and z along a, b and c. Symmetry, and Kleinman's at low frequency, gives the entries that aren't listed, and all change sign in the inverted crystal.", "A powder's d is Kurtz and Perry's root mean square over orientations, which ignores phase matching. The largest d is a size, without its sign.", "Miller's ratio is the powder's d over the cube of the mean linear susceptibility."], "caution": "The crystal's structure or ground state is in some doubt; see the notes after the results.", "structure": {"cell": {"a": 3.7, "b": 4.05, "c": 13.061}, "sites": [["Ba", "2a", 0, 0, 0], ["Sr", "2a", 0, 0, 0.2926], ["Pd", "2a", 0, 0, 0.6457], ["O", "2a", 0, 0, 0.486], ["O", "2a", 0, 0, 0.8016], ["O", "2b", 0, 0.5, 0.6596]], "relaxed_in": "r²SCAN", "starting_structure": "a calculated one, made by putting other elements into a structure from the Materials Project or the Crystallography Open Database and relaxing it with the learned potential PET-OMat"}, "values": {"powder_d_pm_per_V": 9.74, "largest_d_with_pump_and_harmonic_polarised_alike_pm_per_V": 17.6, "light_polarised_for_that_d": "at θ = 54° from z and φ = 90° from x", "d_pm_per_V": {"d32": -15.0, "d31": 1.98, "d33": -1.23}, "refractive_indices_for_light_polarised": {"along a": 2.109, "along b": 2.521, "along c": 2.317}, "miller_ratio_pm_per_V": 0.115}, "ground_state": {"method": "r²SCAN", "program": "dft", "energy_above_hull_meV_per_atom": 15, "magnetic_order": "none"}, "notes_on_the_results": {"notes": ["The remaining notes are on the crystal's structure and ground state.", "In our tests on compounds of Rh, Ir, Pd, Pt or Au with oxygen or a halogen, so narrow a gap in r²SCAN was typically 45 to 65% narrower than HSE06's, which may itself be too wide."]}, "run_times": {"this_property": ["r²SCAN DFPT Raman tensors and χ⁽²⁾ with their ground state (6 atoms, 6×6×6 k-mesh, 13×13×13 k-mesh for the density and further k-points of its own for the field's response): 6.7 min on 16 vCPUs (Intel Xeon)."]}}